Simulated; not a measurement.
{"step": "CHNH* → HCN* + H*", "face": "η₂-CuAl(001)", "about": "Part of a network of reactions for the thermal atomic layer deposition of CuAl on itself. The slab was cut from the crystal at rev-vdW-DF2's lattice (a = 12.064, b = 4.085, c = 6.914 Å), and is 11.3 Å thick, with its lowest 70% of atoms held and Al and Cu outermost. That cell is monoclinic, with β = 124.9°. In rev-vdW-DF2 it had the lowest surface energy of 43 endings of 6 low-index faces that aren't polar, each in its smallest cell, at chemical potentials midway between those of the film's equilibria with its two neighbouring solids. In rev-vdW-DF2's tests of this slab with Cl, CO and an adatom, a finer k-mesh than the energies' moved an energy of adsorption by up to 0.02 eV (1.6%), a wider cell (where the site was the same) by 0.01 eV (1.1%), and more held layers by 0.05 eV (3.6%), where the percentages are of those energies' mean size. The film is taken to be this form of the crystal, though it may grow in another, or be amorphous.", "method": "Plane-wave PAW DFT in our DFT code. rev-vdW-DF2 made the structures and vibrations, from starts that learned potentials proposed, and r²SCAN+rVV10, optB88-vdW and RPBE are single points on those structures. optB88-vdW is close kin to rev-vdW-DF2, so their agreement shows little, and RPBE has no dispersion, so it binds large fragments too weakly. A star marks what is adsorbed. Each fragment is alone in its cell on a clean face, where a film that grows is crowded and rough. Energies are electronic, with no zero-point energy unless they say so. The slab is Al60Cu55, with its lowest 80 atoms held, in a cell of 1.23 nm² by 27.5 Å, with a dipole correction. Its k-mesh is 2×2 shifted for structures and 3×3 shifted for energies, which are extrapolated from a Gaussian smearing of 0.2 eV. Each energy had a search for lower electronic states. rev-vdW-DF2's also tested for a magnet, and the other methods have spin only where it found one. Wavenumbers are with the slab held still, so by the reduced mass the stretch of a bond to one of its atoms is too low, by up to about half where that atom is much the lighter. Reactants and products are each at their lowest found, and apart, from runs that aren't among those timed here. Atoms count as bonded within 1.22 times the sum of their covalent radii plus 0.1 Å, and hollows of different stacking aren't told apart.", "search": "The learned potential PET-MAD began 18 scans and 40 guesses with the bonds half made, and refined the lowest, which it also tried at 24 other places. Another learned potential climbed from 32 copies of the lowest tops. DFT tried 2 of the lowest paths, and a lower one may exist. Moves between sites and conformers are taken to be faster than the step. One calculator jumped between all these structures, which is the likely cause of any warning on its trajectory's energy.", "known_errors": ["Against 15 barriers of small molecules on Ru, Rh, Ir and NiAl, derived from measurements (three are those of functionals that match molecular beams, one of them RPBE), the mean absolute error was 0.41 eV (46% of the mean size) in rev-vdW-DF2, 0.50 (55%) in r²SCAN+rVV10, 0.35 (39%) in optB88-vdW and 0.16 (18%) in RPBE. On average rev-vdW-DF2 put the 7 from the gas 0.56 eV (77%) too low, the 5 splittings on the surface 0.29 eV (31%) too low and the 3 recombinations 0.28 eV (22%) too high. In rev-vdW-DF2, 29 differences between them of over 0.2 eV (0.87 on average) were 58% off, and 86% had the right sign. So rev-vdW-DF2 missed our pass mark (0.2 eV and 25%, with differences under 50% off and 85% right in sign). RPBE met it. Trends between faces are barely tested. No measured case had a halogen, a precursor or a large ligand, or was on Mo or a silicide.", "A random 162 steps were searched again on PET-MAD alone, about three times as hard and from another seed. In rev-vdW-DF2 its top was over 0.1 eV lower (about 14% of a typical barrier) in 24, and that much higher in 11. Only 10 of the lower ones were converged saddles that lead to the products, and those were at most 0.5 eV lower.", "As a test of the program alone, VASP made r²SCAN+rVV10 single points on the same structures for 1099 steps of smaller fragments without spin. Its barriers differed from our DFT code's by a mean 0.004 eV (0.6% of their mean size), and by at most 0.03."], "outcome": "The top is a saddle that was converged on DFT's forces, with a negative curvature along its mode. DFT relaxations from its two sides gave the structures before and after it. Those could stop at 0.05 eV/Å, so either may be a shelf and no true minimum.", "top_above_the_reactants_eV": {"rev-vdW-DF2": 1.7, "r²SCAN+rVV10": 1.88, "optB88-vdW": 1.7, "RPBE": 1.78, "range": "0.18 eV, 10% of their mean size (0.18 eV without RPBE)"}, "reaction_energy_eV": {"rev-vdW-DF2": 0.7, "r²SCAN+rVV10": 0.89, "optB88-vdW": 0.58, "RPBE": 0.7, "range": "0.31 eV, 43% of their mean size (0.31 eV without RPBE)", "signs": "agree"}, "rates": {"about": "By transition-state theory, at kT/h over the highest in free energy of the top and the two sides, with no tunnelling, diffusion or count of equivalent paths. Where two fragments meet, a constant is per site, and is to be multiplied by both coverages. The adsorbate's atoms vibrate harmonically on a rigid slab, with imaginary modes and those under 50 cm⁻¹ raised to that, which understates the entropy of what is loosely bound.", "°C": [200, 300, 400], "forward": {"rev-vdW-DF2_zero_point_change_to_the_top_eV": -0.23, "rev-vdW-DF2_prefactor_over_the_top_at_300_°C_per_s": "7.7e+12", "log10_rate_constant_per_s": {"rev-vdW-DF2": [-2.8, 0.0, 2.0], "r²SCAN+rVV10": [-4.8, -1.6, 0.6], "optB88-vdW": [-2.8, 0.0, 2.0], "RPBE": [-3.7, -0.7, 1.4], "range": [2.0, 1.6, 1.4], "range_without_RPBE": [2.0, 1.6, 1.4]}}, "backward": {"rev-vdW-DF2_zero_point_change_to_the_top_eV": -0.05, "rev-vdW-DF2_prefactor_over_the_top_at_300_°C_per_s": "3.9e+12", "log10_rate_constant_per_s": {"rev-vdW-DF2": [2.5, 4.3, 5.5], "r²SCAN+rVV10": [2.6, 4.4, 5.6], "optB88-vdW": [1.2, 3.2, 4.6], "RPBE": [1.6, 3.5, 4.9], "range": [1.4, 1.2, 1.0], "range_without_RPBE": [1.4, 1.2, 1.0]}}}, "in_rev-vdW-DF2": {"apart": {"CHNH*": "C to 1 Al; N to 1 Al", "HCN*": "C to 1 Al; N to 1 Al", "H*": "H to 1 Al"}, "along_the_path": {"before": {"eV_against_the_top_on_the_structures_mesh": -1.7, "parting_N3–H4_Å": 1.03, "bonded": "C to 1 Al; N to 1 Al"}, "top": {"eV_against_the_top_on_the_structures_mesh": 0.0, "parting_N3–H4_Å": 1.51, "bonded": "C to 1 Al; N to 1 Al; H to 1 Cu"}, "after": {"eV_against_the_top_on_the_structures_mesh": -0.62, "parting_N3–H4_Å": 3.28, "bonded": "C to 1 Al; N to 1 Al; H to 1 Al and 1 Cu"}}, "at_the_top": {"bonds_to_the_slab_Å": {"C1–Al(s)": [2.03], "N3–Al(s)": [1.88], "H4–Cu(s)": [1.72]}, "own_bonds_Å": {"C1–H2": 1.11, "C1–N3": 1.29}, "bader_charge_e": -1.33, "bader_charges_e": {"C1": 0.03, "H2": 0.02, "N3": -1.39, "H4": 0.0}, "work_function_eV": {"clean": 4.09, "with_it": 4.3}, "d_band_centre_of_the_bonded_atoms_when_clean_eV": -3.45, "largest_move_of_a_slab_atom_Å": 0.38, "wavenumbers_cm-1": "1087i 180 247 335 400 473 664 773 974 1189 1455 2863", "structure_Å": "C1 0.00 0.00 1.90; H2 -0.54 0.33 2.81; N3 1.15 0.51 1.65; H4 1.26 2.00 1.45; Al(s) -0.91 -0.95 0.35; Al(s) 2.26 0.61 0.13; Cu(s) 1.32 3.00 0.05"}}, "run_times": ["a search for a fragment's poses with the learned potential PET-MAD (119 atoms): 173 s on 16 vCPUs (AMD EPYC).", "a search for a step's saddles with the learned potential PET-MAD (119 atoms): 1,546 s on 16 vCPUs (AMD EPYC).", "rev-vdW-DF2 search for a saddle and its ends in our DFT code, with the learned potential PET-MAD choosing the steps (119 atoms): 1,082 s on 16 vCPUs (Intel Xeon).", "rev-vdW-DF2 relaxation of a slab in our DFT code (115 atoms): 109 s on 16 vCPUs (Intel Xeon).", "rev-vdW-DF2 single point on a slab in our DFT code, with a search for lower electronic states, 3 runs (115 to 119 atoms): 61 to 696 s each on 16 vCPUs (AMD EPYC, Intel Xeon).", "r²SCAN+rVV10 single point on a slab in our DFT code, with a search for lower electronic states, 2 runs (115 to 119 atoms): 171 to 293 s each on 16 vCPUs (AMD EPYC).", "optB88-vdW single point on a slab in our DFT code, with a search for lower electronic states, 2 runs (115 to 119 atoms): 246 to 266 s each on 16 vCPUs (Intel Xeon).", "RPBE single point on a slab in our DFT code, with a search for lower electronic states, 2 runs (115 to 119 atoms): 39 to 43 s each on 16 vCPUs (AMD EPYC).", "searches for saddles and their ends with a learned potential, and not DFT (119 atoms): 20 s on one shared H100.", "rev-vdW-DF2 force constants of an adsorbate by finite differences in our DFT code (119 atoms): 898 s on 16 vCPUs (AMD EPYC)."]}